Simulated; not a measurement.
{"formula": "TaNi3", "space_group": "P2_1/m", "property": "formation and cohesive energy", "units": {"formation energy": "eV per atom", "cohesive energy": "eV per atom"}, "notes": ["These energies are for 0 K, without zero-point motion, and without spin–orbit coupling unless their method names it.", "The starting structure is a calculated one from the Materials Project, with 16 atoms in the primitive cell.", "Each ground state has the lowest of a few collinear magnetic orders, which needn't be the real crystal's.", "A method without structure_from relaxed the crystal itself. Its time sums all of its runs on this crystal, with any search of magnetic orders. A method with structure_from starts from that ground state, whose runs its time leaves out, and so does one with relaxed_again_from, which then relaxes the crystal by its own method. Runs on elements and free atoms, which many crystals share, are mostly left out too. Machines differ, so like runs' times can differ severalfold. K-points are counted before symmetry."], "notes_on_several_methods": [{"methods": ["B3LYP", "HSE06", "HSE06+D3", "HSEsol", "PBE0", "r²SCAN0", "r²SCANh", "HSE06, corrected for spin–orbit coupling"], "note": "Elemental Ni's magnetic order and energy are in doubt, since its d orbitals have several states. In our tests in HSE06, a ferromagnet of lower symmetry lay 0.05 eV per atom below the cubic one that was compared."}], "calculated": {"learned potentials": [{"method": "MACE-MPA-0 (a learned potential that was trained on PBE), at its own relaxed structure and not DFT's", "program": "UPET 0.3.1; MACE 0.3.16; ASE 3.30", "values": {"formation energy": -0.359}, "vCPU_hours": 0.34, "longest_run": "The learned potentials MACE-MPA-0, PET-MAD, PET-OMat and PET-OMATPES, relaxation in each (20 atoms): 44 s on 4 vCPUs (AMD EPYC)", "time_is_shared_with": ["PET-OMATPES", "PET-OMat"]}, {"method": "PET-OMat (a learned potential that was trained on PBE), at its own relaxed structure and not DFT's", "program": "UPET 0.3.1; MACE 0.3.16; ASE 3.30", "values": {"formation energy": -0.357}, "vCPU_hours": 0.34, "longest_run": "The learned potentials MACE-MPA-0, PET-MAD, PET-OMat and PET-OMATPES, relaxation in each (20 atoms): 44 s on 4 vCPUs (AMD EPYC)", "time_is_shared_with": ["PET-OMATPES", "MACE-MPA-0"]}, {"method": "PET-OMATPES (a learned potential that was trained on r²SCAN), at its own relaxed structure and not DFT's", "program": "UPET 0.3.1; MACE 0.3.16; ASE 3.30", "values": {"formation energy": -0.332}, "vCPU_hours": 0.34, "longest_run": "The learned potentials MACE-MPA-0, PET-MAD, PET-OMat and PET-OMATPES, relaxation in each (20 atoms): 44 s on 4 vCPUs (AMD EPYC)", "time_is_shared_with": ["PET-OMat", "MACE-MPA-0"]}], "the local density approximation": [{"method": "LDA", "program": "our DFT code", "notes": ["Its PAW files were made for PBE, and in tests two programs' LDA formation energies typically differed by 0.01 eV per atom, and by 0.02 in oxides."], "values": {"formation energy": -0.409}, "magnetic_order": "none", "vCPU_hours": 0.43, "longest_run": "Our DFT code, LDA single point (16 atoms, 440 k-points): 34 s on 16 vCPUs (AMD EPYC)"}], "GGAs": [{"method": "AM05", "program": "VASP 6.6.1", "values": {"formation energy": -0.387}, "magnetic_order": "none"}, {"method": "BLYP", "program": "our DFT code", "values": {"formation energy": -0.361}, "magnetic_order": "none", "vCPU_hours": 0.31, "longest_run": "Our DFT code, BLYP single point with band energies (16 atoms, 216 k-points, bands at 312 k-points): 17 s on 16 vCPUs (AMD EPYC)"}, {"method": "PBE", "program": "VASP 6.6.1", "values": {"formation energy": -0.367}, "magnetic_order": "none"}, {"method": "PBE", "program": "our DFT code", "values": {"formation energy": -0.366}, "magnetic_order": "none", "vCPU_hours": 0.53, "longest_run": "Our DFT code, PBE single point with band energies (16 atoms, 240 k-points, bands at 326 k-points): 63 s on 16 vCPUs (AMD EPYC)"}, {"method": "PBEsol", "program": "our DFT code", "values": {"formation energy": -0.387}, "magnetic_order": "none", "vCPU_hours": 0.63, "longest_run": "Our DFT code, PBEsol single point with band energies (16 atoms, 270 k-points, bands at 354 k-points): 58 s on 16 vCPUs (AMD EPYC)"}, {"method": "PBEsol", "program": "VASP 6.6.1", "values": {"formation energy": -0.389}, "magnetic_order": "none"}, {"method": "revPBE", "program": "our DFT code", "values": {"formation energy": -0.355}, "magnetic_order": "none", "vCPU_hours": 0.42, "longest_run": "Our DFT code, revPBE single point with band energies (16 atoms, 224 k-points, bands at 326 k-points): 35 s on 16 vCPUs (AMD EPYC)"}, {"method": "RPBE", "program": "our DFT code", "values": {"formation energy": -0.35}, "magnetic_order": "none", "vCPU_hours": 0.43, "longest_run": "Our DFT code, RPBE single point (16 atoms, 440 k-points): 28 s on 16 vCPUs (AMD EPYC)"}], "GGAs with dispersion forces": [{"method": "BEEF-vdW", "program": "VASP 6.6.1", "values": {"formation energy": -0.345}, "magnetic_order": "none"}, {"method": "optB86b-vdW", "program": "VASP 6.6.1", "values": {"formation energy": -0.381}, "magnetic_order": "none"}, {"method": "optB88-vdW", "program": "VASP 6.6.1", "values": {"formation energy": -0.379}, "magnetic_order": "none"}, {"method": "PBE+D3", "program": "our DFT code", "values": {"formation energy": -0.382}, "magnetic_order": "none", "vCPU_hours": 0.59, "longest_run": "Our DFT code, PBE+D3 single point with band energies (16 atoms, 270 k-points, bands at 326 k-points): 71 s on 16 vCPUs (AMD EPYC)"}, {"method": "rev-vdW-DF2", "program": "VASP 6.6.1", "values": {"formation energy": -0.383}, "magnetic_order": "none"}, {"method": "revPBE+D3", "program": "our DFT code", "values": {"formation energy": -0.383}, "magnetic_order": "none", "vCPU_hours": 0.46, "longest_run": "Our DFT code, revPBE+D3 single point with band energies (16 atoms, 270 k-points, bands at 354 k-points): 27 s on 16 vCPUs (Intel Xeon)"}, {"method": "rVV10", "program": "VASP 6.6.1", "values": {"formation energy": -0.362}, "magnetic_order": "none"}, {"method": "vdW-DF-cx", "program": "VASP 6.6.1", "values": {"formation energy": -0.386}, "magnetic_order": "none"}, {"method": "vdW-DF2", "program": "VASP 6.6.1", "values": {"formation energy": -0.346}, "magnetic_order": "none"}, {"method": "vdW-DF3-opt2", "program": "VASP 6.6.1", "values": {"formation energy": -0.385}, "magnetic_order": "none"}, {"method": "BEEF-vdW, with its ensemble's spread", "program": "VASP 6.6.1", "relaxed_again_from": "r²SCAN", "uncertainty_of_the_calculation": {"formation energy": 0.04}, "values": {"formation energy": -0.345}}], "meta-GGAs": [{"method": "LAK", "program": "VASP 6.6.1", "values": {"formation energy": -0.23}, "magnetic_order": "none"}, {"method": "MS2", "program": "VASP 6.6.1", "values": {"formation energy": -0.322}, "magnetic_order": "none"}, {"method": "OFR2", "program": "VASP 6.6.1", "notes": ["In our tests this functional took one or more elements, which it isn't run on, to energies that seem too low by over 0.1 eV per atom. A compound could do the same."], "values": {"formation energy": -0.368}, "magnetic_order": "none"}, {"method": "revTPSS", "program": "VASP 6.6.1", "notes": ["In our tests this functional took one or more elements, which it isn't run on, to energies that seem too low by over 0.1 eV per atom. A compound could do the same."], "values": {"formation energy": -0.368}, "magnetic_order": "none"}, {"method": "r²SCAN", "program": "our DFT code", "values": {"formation energy": -0.34, "cohesive energy": 5.82}, "magnetic_order": "none", "vCPU_hours": 0.47, "longest_run": "Our DFT code, r²SCAN single point (16 atoms, 168 k-points, light settings): 42 s on 4 vCPUs (Intel Xeon)"}, {"method": "r²SCAN", "program": "VASP 6.6.1", "values": {"formation energy": -0.341, "cohesive energy": 5.79}, "magnetic_order": "none"}, {"method": "r²SCAN", "program": "ABINIT 10.8.3", "values": {"formation energy": -0.336}, "magnetic_order": "none"}, {"method": "r²SCAN+D3", "program": "our DFT code", "values": {"formation energy": -0.348}, "magnetic_order": "none", "vCPU_hours": 0.38, "longest_run": "Our DFT code, r²SCAN+D3 single point with band energies (16 atoms, 270 k-points, bands at 354 k-points): 27 s on 16 vCPUs (Intel Xeon)"}, {"method": "r²SCAN+D4", "program": "our DFT code", "values": {"formation energy": -0.334}, "magnetic_order": "none", "vCPU_hours": 0.52, "longest_run": "Our DFT code, r²SCAN+D4 single point with band energies (16 atoms, 270 k-points, bands at 354 k-points): 33 s on 16 vCPUs (Intel Xeon)"}, {"method": "r²SCAN+rVV10", "program": "our DFT code", "values": {"formation energy": -0.345, "cohesive energy": 6.11}, "magnetic_order": "none", "vCPU_hours": 0.71, "longest_run": "Our DFT code, r²SCAN+rVV10 single point (16 atoms, 440 k-points): 41 s on 16 vCPUs (AMD EPYC)"}, {"method": "r²SCAN-L", "program": "VASP 6.6.1", "notes": ["In our tests this functional took one or more elements, which it isn't run on, to energies that seem too low by over 0.1 eV per atom. A compound could do the same."], "values": {"formation energy": -0.335}, "magnetic_order": "none"}, {"method": "r²SCAN+rVV10, corrected for spin–orbit coupling", "program": "our DFT code", "structure_from": "r²SCAN+rVV10", "spin_orbit_shift_from": {"formation energy": "r²SCAN+rVV10+SOC in our DFT code", "cohesive energy": "r²SCAN+rVV10+SOC in our DFT code"}, "values": {"formation energy": -0.35, "cohesive energy": 5.94}, "vCPU_hours": 0.55, "longest_run": "Our DFT code, r²SCAN+rVV10+SOC single point with density of states (16 atoms, 112 k-points, 896-point k-mesh for the density of states): 2.0 min on 16 vCPUs (AMD EPYC)"}, {"method": "r²SCAN, corrected for spin–orbit coupling", "program": "our DFT code", "structure_from": "r²SCAN", "spin_orbit_shift_from": {"formation energy": "r²SCAN+SOC in our DFT code", "cohesive energy": "r²SCAN+SOC in our DFT code"}, "values": {"formation energy": -0.345, "cohesive energy": 5.65}, "vCPU_hours": 0.35, "longest_run": "Our DFT code, r²SCAN+SOC single point with density of states (16 atoms, 112 k-points, 896-point k-mesh for the density of states): 79 s on 16 vCPUs (AMD EPYC)"}], "hybrid functionals": [{"method": "B3LYP", "program": "our DFT code", "values": {"formation energy": -0.356}, "magnetic_order": "none", "vCPU_hours": 26, "longest_run": "Our DFT code, B3LYP relaxation (16 atoms, 75 k-points, 6 steps): 22 min on 16 vCPUs (Intel Xeon)"}, {"method": "HSE06", "program": "our DFT code", "values": {"formation energy": -0.296}, "magnetic_order": "none", "vCPU_hours": 26, "longest_run": "Our DFT code, HSE06 relaxation (16 atoms, 75 k-points, spin-polarised, 4 steps): 24 min on 32 vCPUs (AMD EPYC)", "notes_on_the_results": {"notes": ["Its formation energy is from bcc Ta (space group Im-3m) and fcc Ni (space group Fm-3m, antiferromagnetic in the lowest state that our search found in HSE06, unlike the real metal)."]}}, {"method": "HSE06+D3", "program": "our DFT code", "values": {"formation energy": -0.348}, "magnetic_order": "none", "vCPU_hours": 77, "longest_run": "Our DFT code, HSE06+D3 relaxation (16 atoms, 75 k-points, spin-polarised, 5 steps): 68 min on 32 vCPUs (AMD EPYC)"}, {"method": "HSEsol", "program": "our DFT code", "values": {"formation energy": -0.347}, "magnetic_order": "none", "vCPU_hours": 19, "longest_run": "Our DFT code, HSEsol single point (16 atoms, 75 k-points, spin-polarised): 16 min on 32 vCPUs (Intel Xeon)"}, {"method": "PBE0", "program": "our DFT code", "values": {"formation energy": -0.312}, "magnetic_order": "none", "vCPU_hours": 24, "longest_run": "Our DFT code, PBE0 single point (16 atoms, 75 k-points, spin-polarised): 19 min on 32 vCPUs (Intel Xeon)", "notes_on_the_results": {"notes": ["Its formation energy is from bcc Ta (space group Im-3m) and fcc Ni (space group Fm-3m, antiferromagnetic in the lowest state that our search found in PBE0, unlike the real metal)."]}}, {"method": "r²SCAN0", "program": "our DFT code", "values": {"formation energy": -0.198}, "magnetic_order": "ferrimagnetic", "vCPU_hours": 83, "longest_run": "Our DFT code, r²SCAN0 relaxation (16 atoms, 75 k-points, spin-polarised, 6 steps): 72 min on 32 vCPUs (AMD EPYC)", "notes_on_the_results": {"notes": ["Its formation energy is from bcc Ta (space group Im-3m) and fcc Ni (space group Fm-3m, antiferromagnetic in the lowest state that our search found in r²SCAN0, unlike the real metal)."]}}, {"method": "r²SCANh", "program": "our DFT code", "values": {"formation energy": -0.326}, "magnetic_order": "none", "vCPU_hours": 12, "longest_run": "Our DFT code, r²SCANh single point (16 atoms, 75 k-points, spin-polarised): 12 min on 32 vCPUs (AMD EPYC)"}, {"method": "HSE06, corrected for spin–orbit coupling", "program": "our DFT code", "structure_from": "HSE06", "spin_orbit_shift_from": {"formation energy": "r²SCAN+SOC in our DFT code"}, "values": {"formation energy": -0.301}, "vCPU_hours": 0.32, "longest_run": "Our DFT code, r²SCAN+SOC single point with density of states (16 atoms, 112 k-points, 896-point k-mesh for the density of states): 72 s on 16 vCPUs (AMD EPYC)", "notes_on_the_results": {"notes": ["Its formation energy is from bcc Ta (space group Im-3m) and fcc Ni (space group Fm-3m, antiferromagnetic in the lowest state that our search found in HSE06, unlike the real metal)."]}}], "the RPA": [{"method": "RPA", "program": "VASP 6.6.1", "structure_from": "r²SCAN", "uncertainty_of_the_calculation": {"formation energy": 0.05, "cohesive energy": 0.46}, "notes": ["The RPA's orbitals, r²SCAN's and not PBEsol's, were chosen here partly because they matched measured energies and volumes slightly better, in tests that may have included this crystal."], "values": {"formation energy": -0.32, "cohesive energy": 5.53}}]}, "without_a_value": [{"methods": ["SCAN in VASP"], "why": "Our set-up doesn't run it."}, {"methods": ["PBE+U in our DFT code"], "why": "Our set-up doesn't run it: PBE+U's Hubbard U and elements' energies were fitted to oxides, and don't hold in an alloy."}, {"methods": ["AFQMC on cohesion, on r²SCAN in our DFT code"], "why": "Our set-up doesn't run it: This set-up of AFQMC has no energy for a free atom of Ni."}, {"methods": ["diffusion Monte Carlo on cohesion, on r²SCAN in our DFT code"], "why": "Our set-up doesn't run it: As it's set up here, diffusion Monte Carlo takes only an insulator without moments, and this crystal isn't one."}]}